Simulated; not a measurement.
{"formula": "Y2Pt2Au", "space_group": "P4/mbm", "property": "Mössbauer parameters", "of": {"nucleus": "197Au"}, "method": {"name": "r²SCAN", "program": "dft", "known_error": "Those of linear gold(I) were 11 to 38% too small, and those of square-planar gold(III) up to 1.9 mm/s off, most of all where the measured one is near zero."}, "notes": ["Spin–orbit coupling is left out, which can move the gradients at and beside Pt and Au. In our tests it moved some heavy elements' by next to nothing, and Bi's in Bi₂Se₃ by over half.", "The line was fitted to shifts from −1.47 to +2.45 mm/s, so one outside that range may be further off."], "values": {"sites": {"Au": {"isomer_shift_mm_per_s": null, "quadrupole_splitting_mm_per_s": 2.94, "Vzz_1e21_V_per_m2": 27.7, "asymmetry": 0, "Vzz_axis": "along c"}}}, "structure": {"cell": {"a": 7.601, "c": 3.672}, "sites": [["Y", "4g", 0.1702, 0.6702, 0], ["Pt", "4h", 0.3686, 0.8686, 0.5], ["Au", "2b", 0, 0, 0.5]], "relaxed_in": "r²SCAN", "starting_structure": "a calculated one from the Alexandria database"}, "ground_state": {"method": "r²SCAN", "program": "dft", "energy_above_hull_meV_per_atom": 17, "magnetic_order": "none"}, "notes_on_the_results": {"notes": ["The parameters are for atoms at rest. Velocities are for the γ ray of 77.3 keV. The splitting has the sign of eQVzz, for the ground level's tabulated quadrupole moment Q of +547 mb (Stone, IAEA, INDC(NDS)-0833, 2021).", "At Au the isomer shift comes out as +3.18 mm/s.", "By Löwdin's projections in the DFT code, Au's d orbitals hold 9.70 electrons, and dxy + dx²−y² − (dxz + dyz)/2 − dz² is −0.03, with z along the axis of Vzz. These counts move charge from anions to cations, so they compare only between sites with like neighbours, and to about 0.03 electron. A positive imbalance makes Vzz more positive, but uneven p orbitals, which aren't counted, often outweigh it.", "The isomer shift is against a source in Pt, from the density at the nucleus by a straight line that is fitted to the measured shifts of 12 sites. It misses those by nearly a fifth of their range, so the shift isn't given as a value."]}, "run_times": {"this_property": ["r²SCAN single point with electric field gradients (10 atoms, 1,944 k-points): 2.8 min on 4 vCPUs (Intel Xeon).", "r²SCAN single point with electric field gradients on a coarser k-mesh as a check (10 atoms, 882 k-points): 2.0 min on 4 vCPUs (Intel Xeon).", "r²SCAN single point (10 atoms, 400 k-points): 32 s on 4 vCPUs (AMD EPYC).", "Together these used 21 vCPU-minutes."]}}